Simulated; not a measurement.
{"formula": "Mg4PdAg", "space_group": "P4/mmm", "property": "electric field gradients and quadrupole couplings", "method": {"name": "r²SCAN", "program": "dft", "known_error": "In our tests on 74 crystals, 83 quadrupole couplings of various elements lay typically 10% from the measured ones, and within 25% four times in five, though small ones can be far off."}, "notes": ["The gradients are for atoms at rest. Vzz is the tensor's principal value of largest size. A coupling is the size of eQVzz/h, for the isotope's tabulated quadrupole moment Q (Stone, IAEA, INDC(NDS)-0833, 2021). A site's number counts its element's sites in the structure's order."], "caution": "Some of these results are doubtful; see the notes after them.", "structure": {"cell": {"a": 3.327, "c": 9.983}, "sites": [["Mg", "2g", 0, 0, 0.341], ["Mg", "2h", 0.5, 0.5, 0.1429], ["Pd", "1a", 0, 0, 0], ["Ag", "1d", 0.5, 0.5, 0.5]], "relaxed_in": "r²SCAN", "starting_structure": "a calculated one from the Alexandria database"}, "values": {"sites": {"Mg1": {"Vzz_1e21_V_per_m2": 0.17, "asymmetry": 0.0, "Vzz_axis": "along c (towards a neighbouring Mg)", "isotope": "25Mg", "quadrupole_coupling_size_MHz": 0.831, "highest_NQR_line_MHz": 0.249}, "Mg2": {"Vzz_1e21_V_per_m2": 0.58, "asymmetry": 0.0, "Vzz_axis": "along c (towards a neighbouring Mg)", "isotope": "25Mg", "quadrupole_coupling_size_MHz": 2.81, "highest_NQR_line_MHz": 0.844}, "Pd": {"Vzz_1e21_V_per_m2": null}, "Ag": {"Vzz_1e21_V_per_m2": -1.42, "asymmetry": 0.0}}}, "ground_state": {"method": "r²SCAN", "program": "dft", "energy_above_hull_meV_per_atom": 22, "magnetic_order": "none"}, "notes_on_the_results": {"notes": ["In 10²¹ V/m², Vzz comes out as +0.35 (asymmetry 0.00) at Pd. That isn't given as a value, since it changes much with the k-points.", "At Ag, a coarser mesh of k-points may change the gradient by up to a quarter, or by 0.04 × 10²¹ V/m² where it is small.", "The remaining notes are on the crystal's structure and ground state.", "The crystal lies 22 meV per atom above another structure of this formula, one built by analogy with a form of Tm₄PdAg, in space group F-43m."]}, "run_times": {"this_property": ["r²SCAN single point with electric field gradients (6 atoms, 3,610 k-points): 7 s on 16 vCPUs (Intel Xeon).", "r²SCAN single point with electric field gradients (6 atoms, 1,800 k-points): 10 s on 4 vCPUs (AMD EPYC).", "Together these used 2.5 vCPU-minutes."]}}